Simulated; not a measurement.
{"formula": "Y3Pt2Au", "space_group": "P4/mmm", "property": "optical response and colour of a metal", "method": {"name": "r²SCAN", "program": "dft", "known_error": "In our tests on 21 metals, its reflectance near 633 nm missed the measured one by 4 percentage points in the median, but by 19 to 28 in copper, TiN and AuAl₂, and in an earlier test by 38 in VN."}, "notes": ["The spectrum is that of independent particles, without local fields or spin–orbit coupling. The free electrons' damping isn't calculated, but taken as 0.1 eV. The transitions between bands are smeared by 0.1 eV, and their lifetimes, which would smooth peaks and dips, are left out.", "A reflectance is a flat surface's at normal incidence, and the colour is that of its mirror reflection in daylight. They and ε are means over polarisations. The film is free-standing and has that mean ε, and the sunlight is AM1.5G. The sphere is far smaller than the wavelength, and a value for a range is a mean over photon energy. The dip is the lowest clear local minimum from 390 to 750 nm, and its place is only rough.", "The lowest plasmon is taken as the first energy at which ε₁ rises through zero with an ε₂ under 2, or under 5 if that zero is sharp. The strongest peak of energy loss can lie far higher. Over 8 eV ε₁ often grazes zero, so the plasmon can be many eV wide, and another zero could have counted. Its energy hasn't been tested against measurement."], "values": {"unscreened_plasma_energy_of_free_electrons_eV": 5.85, "least_unscreened_plasma_energy_over_polarisations_eV": 4.98, "polarisation_of_plasmon_and_onset": "across c", "lowest_plasmon_eV": 12.03, "interband_onset_eV": null, "reflectance_percent": {"450 nm": 30, "550 nm": 41, "633 nm": 52, "650 nm": 53}, "permittivity_at_633_nm": {"ε1": -4.0, "ε2": 7.4}, "dip_in_reflectance": {"wavelength_nm": 400, "reflectance_percent": 28}, "interband_ε2": {"0.5 eV": 55, "0.75 eV": 22, "1 eV": 11, "1.25 eV": 7.7, "1.5 eV": 7.3, "2 eV": 6.9, "3 eV": 5.9, "5 eV": 12}, "plasmonic_quality_−ε1/ε2_at_633_nm": 0.54, "colour_CIELAB": {"L*": 71, "a*": 7, "b*": 15, "C*": 16}, "sunlight_absorbed_by_an_opaque_piece_percent": 38, "daylight_through_a_10_nm_film_percent": 52, "width_of_hyperbolic_range_eV": 0.0, "absorption_of_a_small_sphere_in_water_um2_per_um3": {"400 to 700 nm": 30, "700 to 1350 nm": 7.4}, "mean_interband_ε2_from_800_to_2500_nm": 17}, "structure": {"cell": {"a": 3.508, "c": 10.608}, "sites": [["Y", "1a", 0, 0, 0], ["Y", "2g", 0, 0, 0.324], ["Pt", "2h", 0.5, 0.5, 0.1636], ["Au", "1d", 0.5, 0.5, 0.5]], "relaxed_in": "r²SCAN", "starting_structure": "a calculated one from the Alexandria database"}, "ground_state": {"method": "r²SCAN", "program": "dft", "energy_above_hull_meV_per_atom": 67, "magnetic_order": "none"}, "notes_on_the_results": {"notes": ["The free electrons' plasma energy is 5.85 eV (6.2 across c and 5.0 along c). The plasmon is given for light polarised across c, where the crystal conducts best. That polarisation's ε₁ first rises through zero at 2.41 eV, but with an ε₂ of 5.6 that is too damped to count as a plasmon. The lowest zero that is sharp, or has little loss, is the plasmon at 12.03 eV.", "Up to 8 eV, the mean ε₂ of the transitions between bands has a local peak of 12 at 5.0 eV. For light polarised across c, the ε₂ of the transitions between bands is already over 1 at 0.3 eV, the lowest energy that is looked at, so no onset is given. A clear window, in which it stays under 1 just above the plasmon, is looked for only where the plasmon lies under 5 eV.", "At 633 nm, by axis, ε is −5.1 + 7.5i across c and −1.8 + 7.1i along c. Depending on the polarisation, it reflects 56% across c and 43% along c, a contrast of 13 points.", "Between 0.5 and 5 eV, a small sphere of it in water absorbs with its most prominent peak at 2.23 eV, where its cross-section for each volume is 35 μm² per μm³ and ε is −2.0 + 5.7i for the polarisation that absorbs most. The sphere's plasmon needs ε₁ near −3.5 and a small ε₂.", "From 5.12 eV to 5.18 eV, ε₁ is negative for one polarisation and positive for another. But to count as hyperbolic it has to be larger in size than ε₂ in both, and no such range is 0.05 eV wide. Within that stretch it comes nearest at 5.15 eV, where ε is 0.44 + 12i across c and −0.46 + 12i along c."]}, "run_times": {"this_property": ["r²SCAN single point with independent-particle optics (6 atoms, 432 k-points, 109 bands, k·p interpolation between the k-points): 66 s on 4 vCPUs (Intel Xeon)."]}}